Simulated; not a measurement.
{"formula": "Sr2ZrNbO6", "space_group": "P4/mmm", "property": "orbital make-up of the electronic states", "method": {"name": "r²SCAN, with Löwdin's projections of the states", "program": "our DFT code", "known_error": "In our tests on 61 crystals, our DFT code and VASP agreed within 0.05 eV on a centre and 1 point on a share nine times in ten, but another choice of orbitals often changes a share by 10 to 60% of itself, and typically moves a centre by 0.1 eV, or by 0.3 for an early metal's d and 0.7 for a metal's p."}, "notes": ["Our DFT code projects the states on free atoms' orbitals, made orthogonal by Löwdin's method, and our own script averages over energy, so counts and shares are approximate.", "A shell's centre is the mean energy of the middle 80% of its filled states, over all its element's atoms, and its marks are the means around their 10% and 90% points. Its count includes its share of the bonds, so a formally empty shell has one too.", "What a shell has below the lowest energy that is counted, as in the 2s bands of N, O and F, is left out, so its count can be short.", "Energies are from the Fermi level, and states are counted down to −12 eV. A shell may have gaps between its marks, so its centre is a mean and needn't be a level. Weight in a distant band can pull a mark far out, and the centre too.", "Densities of states are of both spins, and are converged to about 5%, except beside narrow peaks and in dips. Those at the Fermi level are averaged over about 0.1 eV, so beside a steep edge they take in its tail.", "The rest of the states lies in shells that aren't named, such as most elements' outer s, or in no orbital, as between the atoms. Most metals' empty p shells aren't projected on, so their neighbours' counts and shares take in part of that weight.", "The empty d shell of Sr is projected on for the shares, and not for the counts.", "The d shell of Sr is wide enough to take in part of the neighbours' states, so its weight at the Fermi level can be too high.", "The remaining notes are on the crystal's structure and ground state.", "Without a U, r²SCAN can turn an insulating oxide or halide with moments into a metal.", "r²SCAN can give a metal moments that are too large, or that the real one lacks, and can choose the wrong order."], "structure": {"cell": {"a": 4.092, "c": 8.201}, "sites": [["Sr", "2g", 0, 0, 0.2533], ["Zr", "1c", 0.5, 0.5, 0], ["Nb", "1d", 0.5, 0.5, 0.5], ["O", "2e", 0, 0.5, 0.5], ["O", "2f", 0, 0.5, 0], ["O", "2h", 0.5, 0.5, 0.2546]], "relaxed_in": "r²SCAN", "starting_structure": "a calculated one from the Alexandria database"}, "values": {"filled_shells": {"Zr 4d": {"electrons_per_atom": 1.9, "centre_eV": -6.57, "lower_mark_eV": -7.6, "upper_mark_eV": -4.0}, "Nb 4d": {"electrons_per_atom": 2.9, "centre_eV": -5.66, "lower_mark_eV": -8.0, "upper_mark_eV": -0.3}, "O 2p": {"electrons_per_atom": 5.1, "centre_eV": -5.71, "lower_mark_eV": -7.5, "upper_mark_eV": -4.3}}, "states_at_the_fermi_level_per_eV_per_atom": 0.13, "mean_states_per_eV_per_atom_in_ranges_from_the_fermi_level": {"−1.5 to 0 eV": 0.067, "−0.3 to 0 eV": 0.15, "0 to 0.3 eV": 0.17, "0 to 1.5 eV": 0.27}, "shares_at_the_fermi_level_percent": {"Nb 4d": 71, "O 2p": 14, "Zr 4d": 9, "Sr 4d": 4, "the rest": 2}, "states_at_the_fermi_level_per_eV_per_atom_of_its_element": {"Sr 4d": 0.026, "Zr 4d": 0.12, "Nb 4d": 0.95, "O 2p": 0.031}}, "ground_state": {"method": "r²SCAN", "program": "our DFT code", "energy_above_hull_meV_per_atom": 47, "magnetic_order": "antiferromagnetic"}, "notes_on_the_results": {"notes": ["Within 1.5 eV of the Fermi level the density of states, per eV and atom and averaged over about 0.1 eV, is highest (0.35) at +1.30 eV. Unaveraged, it is under 0.002, as in a gap or a very light band, from about −3.58 to −1.38 eV."]}, "run_times": {"this_property": ["Our DFT code, r²SCAN single point with density of states, 2 runs (20 atoms, 243 k-points, 1,024-point k-mesh for the density of states, spin-polarised): 38 to 49 s each on 16 vCPUs (Intel Xeon).", "Of these, the runs added for the analysis of the shells (methods run: r²SCAN) used 10 vCPU-minutes.", "Of these, the runs added for the analysis of the Fermi level (methods run: r²SCAN) used 13 vCPU-minutes.", "A calculation may also rest on runs that weren't added for it."]}}